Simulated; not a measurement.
{"step": "SiH3CH3* → CH3* + SiH3*", "covered_by": "Si*, 21 in the cell, or 13.7 a nm²", "face": "NbSi₂(10-12)", "about": "Part of a network of reactions for the thermal atomic layer deposition of NbSi2 on itself. The slab was cut from the crystal at rev-vdW-DF2's lattice (a = 4.810, c = 6.607 Å), and is 7.6 Å thick, with its lowest 52% of atoms held and Si outermost. In rev-vdW-DF2 it had the lowest surface energy, by only 1 to 3%, of 24 endings of 6 low-index faces that aren't polar, each in its smallest cell, at chemical potentials midway between those of the film's equilibria with its two neighbouring solids. In rev-vdW-DF2's tests of this slab with Cl, CO and an adatom, a finer k-mesh than the energies' moved an energy of adsorption by up to 0.006 eV (0.5%), a wider cell (where the site was the same) by 0.01 eV (1.0%), and more held layers by 0.03 eV (2.5%), where the percentages are of those energies' mean size.", "method": "Plane-wave PAW DFT in our DFT code. rev-vdW-DF2 made the structures and vibrations, from starts that learned potentials proposed, and r²SCAN+rVV10, optB88-vdW and RPBE are single points on those structures. optB88-vdW is close kin to rev-vdW-DF2, so their agreement shows little. RPBE has no dispersion, so it binds large fragments too weakly, to the slab and to each other. A star marks what is adsorbed. Energies are electronic, with no zero-point energy unless they say so. PET-MAD ran with D3 dispersion. The slab is Nb27Si60, with its lowest 45 atoms held, in a cell of 1.53 nm² by 27.5 Å, with a dipole correction. Its k-mesh is 2×2 shifted for structures and 3×3 shifted for energies, which are extrapolated from a Gaussian smearing of 0.2 eV. Each energy had a search for lower electronic states. rev-vdW-DF2's also tested for a magnet, and the other methods have spin only where it found one. In a bond or a structure the slab's atoms are marked (s) and the layer's (l), and z is from the slab's highest atom under the layer alone. Atoms count as bonded within 1.22 times the sum of their covalent radii plus 0.1 Å, and hollows of different stacking aren't told apart. Wavenumbers are with the slab held still, so by the reduced mass the stretch of a bond to one of its atoms is too low, by up to about half where that atom is much the lighter. The layer is held still too, so the stretch of a heavy atom's bond to one of its light atoms can be several times too low. The layer serves as the surface. Its atoms stay near their places in the lowest arrangement found in which all touch the slab, and none of the slab's moves by over about 1.8 Å. Each energy is taken against that layer alone. Whatever the equation names is added to the whole layer. Whether such a layer would form, or last at a process's temperature, isn't tested here. Each reactant and product is at its lowest found, in a cell of its own with the whole layer. But SiH3CH3* was sought by landing the free molecule, so a lower form may lie behind a barrier. A path may pass through such a form, and the values still count from the given one.", "the_layer_alone_in_rev-vdW-DF2": {"copies_by_their_bonds": {"Si to 1 Nb and 1 Si": 9, "Si to 1 Si": 4, "Si to 2 Nb and 2 Si": 2, "Si to 1 Nb and 3 Si": 2, "Si to 1 Nb and 2 Si": 2, "Si to 2 Nb and 1 Si": 1, "Si to 2 Si": 1}, "contacts_of_bonding_length_between_copies": {"Si–Si": 29}}, "search": "The learned potential PET-MAD began 18 scans and 40 guesses with the bonds half made, and refined the lowest. DFT tried 3 of its lowest paths, and a lower one may exist. Moves between sites are taken to be faster than the step.", "known_errors": ["Against 15 barriers of small molecules on Ru, Rh, Ir and NiAl, derived from measurements (three are those of functionals that match molecular beams, one of them RPBE), the mean absolute error was 0.41 eV (46% of the mean size) in rev-vdW-DF2, 0.50 (55%) in r²SCAN+rVV10, 0.35 (39%) in optB88-vdW and 0.16 (18%) in RPBE. On average rev-vdW-DF2 put the 7 from the gas 0.56 eV (77%) too low, the 5 splittings on the surface 0.29 eV (31%) too low and the 3 recombinations 0.28 eV (22%) too high. In rev-vdW-DF2, 29 differences between them of over 0.2 eV (0.87 on average) were 58% off, and 86% had the right sign. So rev-vdW-DF2 missed our pass mark (0.2 eV and 25%, with differences under 50% off and 85% right in sign). RPBE met it. Trends between faces are barely tested. No measured case had a halogen, a precursor or a large ligand, or was on Mo or a silicide.", "That check is of clean faces. Among spectators only two values were checked, water's binding among O on Ru and CO's barrier to burning among O on Rh (with 0.44 of a layer, against the measured 0.5), and the mean absolute error was 0.18 eV (20% of the mean size) in rev-vdW-DF2, 0.33 (37%) in r²SCAN+rVV10, 0.18 (21%) in optB88-vdW and 0.27 (30%) in RPBE. These are too few for a pass.", "A lower arrangement may exist. A fragment that is no step's reactant has seldom had such a start.", "Of 161 random states and tops on covered faces, a search twice as long from another seed found one lower by over 0.1 eV for 29 (18%), by 1.12 eV at most, and only a higher one for 25. It found one for 1 of the 2 that had none.", "In 14 random cases with no spin in the narrower cells, VASP's r²SCAN+rVV10 gave the saddles' heights over their two ends within 0.008 eV of this program's on average (1.0% of their mean size), and 0.04 eV at worst."], "outcome": "The top is a saddle that was converged on DFT's forces, with a negative curvature along its mode. DFT relaxations from its two sides gave the structures before and after it. Those could stop at 0.05 eV/Å, so either may be a shelf and no true minimum.", "top_above_the_reactants_eV": {"covered": {"rev-vdW-DF2": 1.6, "r²SCAN+rVV10": 1.55, "optB88-vdW": 1.71, "RPBE": 1.86, "range": "0.31 eV, 18% of their mean size (0.16 eV without RPBE)"}, "clean": {"rev-vdW-DF2": 1.22, "r²SCAN+rVV10": 1.28, "optB88-vdW": 1.29, "RPBE": 1.31}}, "top_above_the_free_molecule_eV": {"covered": {"rev-vdW-DF2": 1.22, "r²SCAN+rVV10": 1.19, "optB88-vdW": 1.26, "RPBE": 2.09, "range": "0.90 eV, 62% of their mean size (0.07 eV without RPBE)", "signs": "agree"}, "clean": {"rev-vdW-DF2": 0.37, "r²SCAN+rVV10": 0.37, "optB88-vdW": 0.59, "RPBE": 1.21}}, "top_above_the_products_eV": {"covered": {"rev-vdW-DF2": 2.5, "r²SCAN+rVV10": 2.71, "optB88-vdW": 2.69, "RPBE": 2.89, "range": "0.39 eV, 14% of their mean size (0.21 eV without RPBE)"}, "clean": {"rev-vdW-DF2": 1.62, "r²SCAN+rVV10": 1.78, "optB88-vdW": 1.75, "RPBE": 1.6}}, "reaction_energy_eV": {"covered": {"rev-vdW-DF2": -0.9, "r²SCAN+rVV10": -1.16, "optB88-vdW": -0.98, "RPBE": -1.04, "range": "0.26 eV, 25% of their mean size (0.26 eV without RPBE)", "signs": "agree"}, "clean": {"rev-vdW-DF2": -0.4, "r²SCAN+rVV10": -0.5, "optB88-vdW": -0.46, "RPBE": -0.29}}, "rise_of_the_top_from_the_clean_face_eV": {"rev-vdW-DF2": 0.86, "r²SCAN+rVV10": 0.82, "optB88-vdW": 0.67, "RPBE": 0.88, "range": "0.21 eV, 26% of their mean size (0.19 eV without RPBE)", "signs": "agree"}, "rates": {"about": "By transition-state theory, at kT/h over the highest in free energy of the top and the two sides, with no tunnelling, diffusion or count of equivalent paths. Where two fragments meet, a constant is per site, and is to be multiplied by both coverages. The adsorbate's atoms vibrate harmonically on a rigid slab, with imaginary modes and those under 50 cm⁻¹ raised to that, which understates the entropy of what is loosely bound. They leave out the layer's own vibrations and the entropy of its arrangements.", "°C": [200, 300, 400], "forward": {"rev-vdW-DF2_zero_point_change_to_the_top_eV": -0.05, "rev-vdW-DF2_prefactor_over_the_top_at_300_°C_per_s": "6.0e+10", "log10_rate_constant_per_s": {"rev-vdW-DF2": [-5.7, -2.8, -0.8], "r²SCAN+rVV10": [-5.2, -2.4, -0.4], "optB88-vdW": [-6.9, -3.8, -1.7], "RPBE": [-8.5, -5.1, -2.7], "range": [3.3, 2.7, 2.3], "range_without_RPBE": [1.7, 1.4, 1.3]}}, "backward": {"rev-vdW-DF2_zero_point_change_to_the_top_eV": -0.04, "rev-vdW-DF2_prefactor_over_the_top_at_300_°C_per_s": "6.2e+11", "log10_rate_constant_per_s": {"rev-vdW-DF2": [-14.5, -9.9, -6.6], "r²SCAN+rVV10": [-16.7, -11.7, -8.2], "optB88-vdW": [-16.4, -11.5, -8.0], "RPBE": [-18.6, -13.3, -9.6], "range": [4.1, 3.4, 3.0], "range_without_RPBE": [2.2, 1.8, 1.6]}}, "from_the_gas": {"about": "Of an ideal gas that is trapped at every collision, and then either leaves or takes this step, on 15 sites a nm².", "collisions_per_site_and_s_at_10_Pa": [12000.0, 11000.0, 10000.0], "log10_chance_per_collision": {"rev-vdW-DF2": [-16.9, -14.5, -12.8], "r²SCAN+rVV10": [-16.5, -14.2, -12.5], "optB88-vdW": [-17.3, -14.8, -13.1], "RPBE": [-26.1, -22.1, -19.3], "range": [9.6, 7.9, 6.8], "range_without_RPBE": [0.8, 0.6, 0.6]}}}, "in_rev-vdW-DF2": {"apart": {"SiH3CH3*": "no bond to the slab", "CH3*": "C to 1 Si", "SiH3*": "Si to 1 Si"}, "along_the_path": {"before": {"eV_against_the_top_on_the_structures_mesh": -1.58, "parting_C1–Si5_Å": 1.88, "bonded": "no bond to the slab"}, "top": {"eV_against_the_top_on_the_structures_mesh": 0.0, "parting_C1–Si5_Å": 2.2, "bonded": "C to 1 Si; Si to 1 Si"}, "after": {"eV_against_the_top_on_the_structures_mesh": -1.84, "parting_C1–Si5_Å": 4.89, "bonded": "C to 1 Si; Si to 1 Si"}}, "at_the_top": {"bonds_to_the_slab_Å": {"C1–Si(l)": [2.18], "Si5–Si(l)": [2.82]}, "own_bonds_Å": {"C1–H2": 1.1, "C1–H3": 1.11, "C1–H4": 1.11, "C1–Si5": 2.2, "Si5–H6": 1.49, "Si5–H7": 1.49, "Si5–H8": 1.49}, "bader_charge_e": -0.11, "bader_charges_e": {"C1": -0.73, "H2": 0.05, "H3": 0.04, "H4": 0.07, "Si5": 2.37, "H6": -0.64, "H7": -0.63, "H8": -0.64}, "work_function_eV": {"the_layer_alone": 4.68, "with_it": 4.29}, "wavenumbers_cm-1": "367i 111 139 157 176 189 238 322 529 649 662 708 754 780 881 1200 1351 1377 2071 2157 2169 2831 2904 2993", "structure_Å": "C1 0.00 0.00 3.63; H2 -0.17 1.04 3.96; H3 0.37 -0.65 4.44; H4 -1.04 -0.38 3.51; Si5 2.09 0.47 3.12; H6 2.48 -0.96 2.95; H7 2.45 1.04 4.44; H8 1.71 1.50 2.12; Si(l) -0.15 -0.60 1.54; Si(l) 4.53 0.90 1.77"}}, "notes": ["SiH3CH3* is bound differently on the clean face (Si to 2 Nb and 1 Si; H to 1 Nb (×2)), so the two faces' values are of unlike states.", "SiH3CH3* is taken as it lands from the gas, with no full bond from its Si to the slab. A form with one may be much lower, and may be the one in which it lands on another face.", "The two faces' tops are bound in unlike ways, so their difference includes a change of path.", "In RPBE the reactant lies above the free molecule at this structure, so barriers and rates from that state mean little there."], "doubts": ["Some of these results are doubtful; see the notes after them."], "notes_on_the_results": {"doubts": ["CH3* moves distant atoms of the slab or the layer by up to 0.54 Å, so its energy may include a change of the face itself."]}, "run_times": ["a search for a fragment's layers with the learned potential PET-MAD (120 atoms): 4,608 s on 16 vCPUs (AMD EPYC).", "anneals by molecular dynamics, and relaxations with a learned potential, and not DFT (108 atoms): 109 s on one shared H100.", "relaxations with a learned potential, and not DFT (108 atoms): 1 s on one shared H100.", "rev-vdW-DF2 relaxation of a slab in our DFT code, 5 runs (108 atoms): 69 to 112 s each on 16 vCPUs (AMD EPYC).", "rev-vdW-DF2 single point on a slab in our DFT code, with a search for lower electronic states, 4 runs (108 to 116 atoms): 25 to 602 s each on 16 vCPUs (AMD EPYC, Intel Xeon).", "a search for a fragment's poses with the learned potential PET-MAD (116 atoms): 497 s on 16 vCPUs (Intel Xeon).", "a search for a step's saddles with the learned potential PET-MAD (116 atoms): 1,426 s on 16 vCPUs (AMD EPYC).", "rev-vdW-DF2 search for a saddle and its ends in our DFT code, with the learned potential PET-MAD choosing the steps (116 atoms): 2,789 s on 16 vCPUs (Intel Xeon).", "r²SCAN+rVV10 single point on a slab in our DFT code, with a search for lower electronic states, 2 runs (108 to 116 atoms): 274 to 526 s each on 16 vCPUs (Intel Xeon).", "optB88-vdW single point on a slab in our DFT code, with a search for lower electronic states, 2 runs (108 to 116 atoms): 140 to 265 s each on 16 vCPUs (Intel Xeon).", "RPBE single point on a slab in our DFT code, with a search for lower electronic states, 2 runs (108 to 116 atoms): 67 to 109 s each on 16 vCPUs (Intel Xeon).", "rev-vdW-DF2 force constants of an adsorbate by finite differences in our DFT code, 2 runs (116 atoms): 410 to 530 s each on 16 vCPUs (AMD EPYC)."]}